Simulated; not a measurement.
{"formula": "CaSnO2S", "space_group": "P4mm", "property": "Raman spectrum", "method": {"name": "harmonic modes at Γ, from force constants, Born charges and Raman tensors by perturbation theory in r²SCAN, with Placzek's formula for a powder's areas at 532 nm and 300 K, off resonance", "program": "The DFT code, with our own scripts for the modes, their symmetries and their areas", "known_error": "In our tests on 40 insulators, half of 110 measured Raman lines were met within 1.4%, and nine in ten within 7%; the line of largest area was the one that is measured strongest in 8 of 10 crystals (whose spectra we took from memory), and no efficiency was set against a measured one."}, "notes": ["Strongest means of largest area. Widths aren't calculated, and a narrow line may stand taller.", "Only a few kinds of bond are examined in naming a mode's motion, so it may also stretch others.", "Stability away from Γ wasn't calculated.", "The values leave out spin–orbit coupling.", "The remaining notes are on the crystal's structure and ground state.", "The gap in r²SCAN is typically 20 to 30% too narrow, by our tests."], "caution": "Some of these results are doubtful; see the notes after them.", "values": {"lines_allowed_by_symmetry": 8, "strongest_line_cm-1": 423, "strongest_line_percent_of_area": 42, "strongest_line_efficiency_1e-9_per_cm_per_sr": 370, "total_efficiency_1e-9_per_cm_per_sr": 880, "lines": [{"frequency_cm-1": 131, "symmetry": "E", "area_percent_of_strongest": 59, "kinetic_energy_and_motion": "S 66%, Sn 26%"}, {"frequency_cm-1": 203, "symmetry": "E", "area_percent_of_strongest": 9, "kinetic_energy_and_motion": "Ca 66%, S 19%"}, {"frequency_cm-1": 249, "symmetry": "A1", "area_percent_of_strongest": 6, "kinetic_energy_and_motion": "Ca 79%"}, {"frequency_cm-1": 298, "symmetry": "B1", "area_percent_of_strongest": "<1", "kinetic_energy_and_motion": "O 100%"}, {"frequency_cm-1": 334, "symmetry": "E", "area_percent_of_strongest": 8, "kinetic_energy_and_motion": "O 84%"}, {"frequency_cm-1": 358, "symmetry": "A1", "area_percent_of_strongest": 42, "kinetic_energy_and_motion": "S 39%, Sn 34%, O 27%"}, {"frequency_cm-1": 423, "symmetry": "A1", "area_percent_of_strongest": 100, "kinetic_energy_and_motion": "O 59%, S 39%"}, {"frequency_cm-1": 609, "symmetry": "E", "area_percent_of_strongest": 14, "kinetic_energy_and_motion": "O 95%; stretches Sn–O"}], "optical_modes_by_where_symmetry_allows_them": {"Raman": "B1", "Raman and infrared": "3A1 + 4E"}, "mean_electronic_permittivity": 4.45}, "structure": {"cell": {"a": 3.842, "c": 5.791}, "sites": [["Ca", "1a", 0, 0, 0], ["Sn", "1b", 0.5, 0.5, 0.3708], ["O", "2c", 0.5, 0, 0.2438], ["S", "1b", 0.5, 0.5, 0.7784]], "relaxed_in": "r²SCAN", "starting_structure": "a calculated one from the Open Quantum Materials Database"}, "ground_state": {"method": "r²SCAN", "program": "dft", "energy_above_hull_meV_per_atom": 22, "magnetic_order": "none"}, "notes_on_the_results": {"notes": ["In the vibration at 423 cm⁻¹, with the largest move of an atom taken as 0.1 Å, the first-order changes of length include +0.04 Å for Sn–O (2.06 Å long), +0.08 Å for Sn–S (2.36 Å long), −0.07 Å for Ca–O (2.38 Å long) and −0.03 Å for Ca–S (3.00 Å long).", "With a least direct gap of only 1.26 eV in r²SCAN, the Raman strengths are rough, and in our test a gap of 1.2 eV gave ZnO the wrong strongest line. They grow fast as a gap narrows, so any error in the gap shows in them, and a laser of 2.33 eV that is near the real gap, or above it, gives other strengths, by resonance.", "Polar modes are given at their transverse frequencies, with only the Raman area that is scattered within about 15 cm⁻¹ of those. Their longitudinal and oblique waves scatter at other frequencies, up to 680 cm⁻¹, and are left out of the lines, the total and the shares."]}, "run_times": {"this_property": ["r²SCAN DFPT Γ-point phonons, permittivity and Born charges with their ground state (5 atoms, 256 k-points, further k-points of its own for the field's response): 16 s on 16 vCPUs (AMD EPYC).", "r²SCAN DFPT Raman tensors and χ⁽²⁾ with their ground state (5 atoms, 144 k-points, 847-point k-mesh for the density and further k-points of its own for the field's response): 60 s on 16 vCPUs (AMD EPYC).", "Together these used 20 vCPU-minutes."]}}